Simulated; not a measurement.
{"formula": "RbBrO4", "space_group": "Pnma", "property": "electric field gradients and quadrupole couplings", "method": {"name": "r²SCAN", "program": "dft", "known_error": "In our tests on 74 crystals, 83 quadrupole couplings of various elements lay typically 10% from the measured ones, and within 25% four times in five, though small ones can be far off."}, "notes": ["The gradients are for atoms at rest. Vzz is the tensor's principal value of largest size. A coupling is the size of eQVzz/h, for the isotope's tabulated quadrupole moment Q (Stone, IAEA, INDC(NDS)-0833, 2021). A site's number counts its element's sites in the structure's order.", "The remaining notes are on the crystal's structure and ground state.", "The gap in r²SCAN is typically 20 to 30% too narrow, by our tests."], "structure": {"cell": {"a": 9.371, "b": 6.01, "c": 7.705}, "sites": [["Rb", "4c", 0.1782, 0.25, 0.1606], ["Br", "4c", 0.0725, 0.25, 0.6853], ["O", "4c", 0.2061, 0.25, 0.5515], ["O", "4c", 0.4225, 0.25, 0.9187], ["O", "8d", 0.0824, 0.0308, 0.8085]], "relaxed_in": "r²SCAN", "starting_structure": "a calculated one from the Materials Cloud three-dimensional crystals database, as copied in the data set Massive Atomic Diversity"}, "values": {"sites": {"Rb": {"Vzz_1e21_V_per_m2": -1.97, "asymmetry": 0.29, "isotope": "87Rb", "quadrupole_coupling_size_MHz": 6.36, "highest_NQR_line_MHz": 3.23}, "Br": {"Vzz_1e21_V_per_m2": 0.5, "asymmetry": 0.58, "Vzz_axis": "towards a neighbouring O", "isotope": "79Br", "quadrupole_coupling_size_MHz": 3.7, "highest_NQR_line_MHz": 1.95}, "O1": {"Vzz_1e21_V_per_m2": 22.4, "asymmetry": 0.0, "isotope": "17O", "quadrupole_coupling_size_MHz": 13.9, "highest_NQR_line_MHz": 4.16}, "O2": {"Vzz_1e21_V_per_m2": 22.2, "asymmetry": 0.0, "isotope": "17O", "quadrupole_coupling_size_MHz": 13.8, "highest_NQR_line_MHz": 4.13}, "O3": {"Vzz_1e21_V_per_m2": 22.2, "asymmetry": 0.0, "isotope": "17O", "quadrupole_coupling_size_MHz": 13.8, "highest_NQR_line_MHz": 4.13}}}, "ground_state": {"method": "r²SCAN", "program": "dft", "energy_above_hull_meV_per_atom": 253, "magnetic_order": "none"}, "notes_on_the_results": {"notes": ["By Löwdin's projections, Br's p orbital along the axis of Vzz holds 0.97 electrons, and the two across it 0.98 each on average. These counts move charge from anions to cations, so they compare only between sites with like neighbours, and to about 0.03 electron. In our tests an imbalance of under 0.2 electron followed the gradient poorly."]}, "run_times": {"this_property": ["r²SCAN single point with electric field gradients (24 atoms, 90 k-points): 6 s on 16 vCPUs (AMD EPYC).", "r²SCAN single point (24 atoms, 90 k-points): 10 s on 16 vCPUs (AMD EPYC).", "Together these used 4.3 vCPU-minutes."]}}